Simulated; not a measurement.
{"series": "A molecule parts over two of the surface's atoms (the etchant: HBr; the proton's relay: none; the surface: bare amorphous HfO₂; the atoms to which its halves are drawn: Hf and O; the earlier steps' gas: HBr)", "what_changes": "the number of earlier steps on that atom", "about": "These values are gathered from the members' own records, and the series may have further members that aren't given here. A pair of members is compared in the methods that have both. The methods disagree on it if two put it in opposite orders, each by more than any stated margin, and it's otherwise too close to tell if one is within that margin. Signs are counted likewise. A percentage is null where the mean size is within the margin. Agreement between methods doesn't show that they're right.", "quantities": [{"quantity": "the adsorption energy, in eV", "methods_and_checks": ["Plane-wave PAW DFT on slabs in the DFT code, with no zero-point terms. A learned potential proposed the structures, r²SCAN+rVV10 converged them, and any other method is a single point on those. This sort of step hasn't been checked against measurements. Where 17 saddles from the same search were set against experiments, mostly for small molecules on silicon and metals, r²SCAN+rVV10's energy from the gas was off by 0.38 eV on average (70% of their mean size), and too low in 16. RPBE has no dispersion term, so can put a state that dispersion binds, as it does a large adsorbed molecule, far too high. The methods' agreement is therefore also counted without it."], "members": [{"member": "0", "note": "Its own record lists a doubt.", "r²SCAN+rVV10": -0.61, "HSE06-D3(BJ)": -0.65, "rev-vdW-DF2": -0.51, "RPBE": -0.04, "ωB97M-V": -0.62}, {"member": "1", "note": "Its own record lists a doubt. It's at Hf84, which its earlier steps chose, so other members may be at other sites of the glass.", "r²SCAN+rVV10": -0.71, "HSE06-D3(BJ)": -0.75, "rev-vdW-DF2": -0.61, "RPBE": -0.08, "ωB97M-V": -0.68}, {"member": "2", "note": "Its own record lists a doubt. It's at Hf84, which its earlier steps chose, so other members may be at other sites of the glass.", "HSE06-D3(BJ)": -0.56, "rev-vdW-DF2": -0.44, "RPBE": -0.23, "ωB97M-V": -0.48}, {"member": "3", "note": "Its own record lists a doubt. Its path starts with one bond already parted, for which no saddle was located. Its path also pulls a cation from its site. Its path starts after some of the surface's atoms have changed their bonds, whose barrier wasn't calculated. It's at Hf84, which its earlier steps chose, so other members may be at other sites of the glass. In its path's product the new halogen lies nearer to a second cation, Hf48.", "HSE06-D3(BJ)": -0.35, "rev-vdW-DF2": -0.24, "RPBE": 0.12, "ωB97M-V": -0.29}]}, {"quantity": "the reaction energy, in eV", "methods_and_checks": ["Plane-wave PAW DFT on slabs in the DFT code, with no zero-point terms. A learned potential proposed the structures, r²SCAN+rVV10 converged them, and any other method is a single point on those. This sort of step hasn't been checked against measurements. Where 17 saddles from the same search were set against experiments, mostly for small molecules on silicon and metals, r²SCAN+rVV10's energy from the gas was off by 0.38 eV on average (70% of their mean size), and too low in 16. RPBE has no dispersion term, so can put a state that dispersion binds, as it does a large adsorbed molecule, far too high. The methods' agreement is therefore also counted without it."], "members": [{"member": "0", "note": "Its own record lists a doubt. Its path ends as Br (on 1 Hf) + H (on 1 O). It's to the lowest product found, which is at another bond or site than the path. The path's own is -2.26 eV in r²SCAN+rVV10. The lowest product found is another form of Br (on 1 Hf) + H (on 1 O). ", "r²SCAN+rVV10": -2.77, "HSE06-D3(BJ)": -2.88, "rev-vdW-DF2": -2.44, "RPBE": -1.82, "ωB97M-V": -2.85}, {"member": "1", "note": "Its own record lists a doubt. It's at Hf84, which its earlier steps chose, so other members may be at other sites of the glass. Its path ends as *HfBr–Br + H (on 1 O). It's to the lowest product found, which is at another bond or site than the path. The path's own is +0.04 eV in r²SCAN+rVV10. The lowest product also has Hf71–Br94 formed, and O78–Hf84 parted, which its energy includes.", "r²SCAN+rVV10": -0.56, "HSE06-D3(BJ)": -0.63, "rev-vdW-DF2": -0.38, "RPBE": 0.26, "ωB97M-V": -0.59}, {"member": "2", "note": "Other bonds changed too, so its value isn't this step's. It's at Hf84, which its earlier steps chose, so other members may be at other sites of the glass."}, {"member": "3", "note": "Other bonds changed too, so its value isn't this step's. Its path also pulls a cation from its site. Its path starts after some of the surface's atoms have changed their bonds, whose barrier wasn't calculated. It's at Hf84, which its earlier steps chose, so other members may be at other sites of the glass. In its path's product the new halogen lies nearer to a second cation, Hf48."}], "agreement": {"margin": 0.03, "all methods but RPBE": {"on_each_member's_sign": {"agree": 2, "disagree": 0}, "on_each_pair's_order": {"agree": 1, "disagree": 0}}, "all methods": {"on_each_member's_sign": {"agree": 1, "disagree": 1}, "on_each_pair's_order": {"agree": 1, "disagree": 0}}, "HSE06-D3(BJ) against r²SCAN+rVV10": {"on_each_member's_sign": {"agree": 2, "disagree": 0}, "on_each_pair's_order": {"agree": 1, "disagree": 0}, "mean_difference": -0.09, "mean_absolute_difference_as_percent_of_the_mean_size": 5.4, "mean_absolute_difference_in_changes_between_members_as_percent_of_their_mean_size": 1.8}, "rev-vdW-DF2 against r²SCAN+rVV10": {"on_each_member's_sign": {"agree": 2, "disagree": 0}, "on_each_pair's_order": {"agree": 1, "disagree": 0}, "mean_difference": 0.255, "mean_absolute_difference_as_percent_of_the_mean_size": 15.3, "mean_absolute_difference_in_changes_between_members_as_percent_of_their_mean_size": 6.8}, "ωB97M-V against r²SCAN+rVV10": {"on_each_member's_sign": {"agree": 2, "disagree": 0}, "on_each_pair's_order": {"agree": 1, "disagree": 0}, "mean_difference": -0.055, "mean_absolute_difference_as_percent_of_the_mean_size": 3.3, "mean_absolute_difference_in_changes_between_members_as_percent_of_their_mean_size": 2.3}, "RPBE against r²SCAN+rVV10": {"on_each_member's_sign": {"agree": 1, "disagree": 1}, "on_each_pair's_order": {"agree": 1, "disagree": 0}, "mean_difference": 0.885, "mean_absolute_difference_as_percent_of_the_mean_size": 53.2, "mean_absolute_difference_in_changes_between_members_as_percent_of_their_mean_size": 5.9}}}]}